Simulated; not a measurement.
{"material": "amorphous Ta₀.₇Al₀.₃O₂.₂ on 4H-SiC", "family": "amorphous insulators on GaN and silicon carbide", "design": {"channel": "4H-SiC", "host": "Ta", "guest": "Al", "share": 0.3, "nitrogen": 0}, "what": "one cell of amorphous Ta₀.₇Al₀.₃O₂.₂", "formula": "Al9Ta21O66", "method": "Quenched from the melt with the learned potential PET-MAD, which also gave the vibrations, and relaxed with its cell in r²SCAN (our DFT code). The gap with vibrations is from one snapshot, so its difference from the gap at rest is noisy. A gap is at Γ. It passes over one filled level for every 20 anions, and up to as many empty ones that are spread over fewer than ten atoms. The optical permittivity is from r²SCAN in VASP.", "check_against_measurements": {"summary": "Barriers for holes were compared with 18 photoemission values from three groups, mostly of simple oxides on GaN. A change of insulator within one group's values was 0.63 eV off, against 1.03 eV for predicting no change, but among the metal oxides alone it was hardly better than predicting no change. Barriers for electrons failed the same check (1.6 eV off, no better than no change), and oxynitrides, the interface's own dipole and the other properties are unchecked.", "properties": {"barrier for holes": {"bar": "missed, with an error in a change of 0.63 eV, where 0.5 was allowed and predicting no change gives 1.03", "least_change_taken_as_resolved": "0.65 eV"}}, "failed": {"barrier for electrons": "an error in a change of 1.63 eV, against a bar of 0.50 and 1.60 for predicting no change"}}, "known_limit": "Against 12 measured cases on GaN and SiC, ten of this method's conduction edges were within about 0.8 eV, as often high as low. MgO's was about 3 eV too low, and that of an oxide of Al and Ti 1.5 eV too high. So a change in the barrier for electrons between insulators was no better than predicting none.", "caveats": ["By our own rule, a cell is partly crystallised if its cations' strongest Bragg peak is over half a perfect crystal's. Glassy ones have 0.15 to 0.4 of it, and some lie between.", "The hybrid's gaps of these glasses can miss those of real films by about 2 eV either way. Silica's is 9.9 eV against a measured 8.9 (Afanas'ev and Stesmans, 2000), and MgO's barriers on GaN are 2.3 eV for holes and 0.1 for electrons, against a measured 1.2 and 2.8 (Supardan and colleagues, 2019)."], "quench_ps": 13.8, "partly_crystallised": false, "density_g_cm3": 5.879, "optical_permittivity_zz": 3.336, "gap_ev": {"r2scan": 3.984, "hse06": 5.103, "dielectric_dependent_pbe0": 6.354, "dielectric_dependent_pbe0_with_vibrations": 6.292}, "cations": {"Al": {"anions_around": 4.333, "median_bond_angstrom": 1.782}, "Ta": {"anions_around": 5.476, "median_bond_angstrom": 1.941}}, "largest_force_left_ev_angstrom": 0.038, "structure_from_learned_potential": {"lattice_angstrom": [[11.274, 0.0, 0.0], [0.0, 11.274, 0.0], [0.0, 0.0, 11.274]], "sites_fractional": [["Al", 0.2761, 0.666, 0.5548], ["O", 0.1742, 0.5385, 0.53], ["O", 0.6155, 0.0141, 0.458], ["O", 0.5133, 0.9429, 0.1853], ["Ta", 0.3208, 0.6222, 0.2915], ["Ta", 0.7241, 0.4141, 0.8714], ["Ta", 0.5333, 0.879, 0.5233], ["Ta", 0.7708, 0.1264, 0.4321], ["O", 0.7364, 0.0897, 0.0429], ["O", 0.2862, 0.1073, 0.7034], ["O", 0.1351, 0.7076, 0.6497], ["Ta", 0.6393, 0.8941, 0.791], ["O", 0.5061, 0.1897, 0.6144], ["O", 0.9681, 0.4601, 0.1839], ["O", 0.6204, 0.2195, 0.3833], ["Ta", 0.7823, 0.736, 0.0162], ["Ta", 0.484, 0.1586, 0.4482], ["O", 0.6868, 0.474, 0.4437], ["Al", 0.1283, 0.3455, 0.8806], ["O", 0.4809, 0.1524, 0.0726], ["O", 0.3835, 0.5827, 0.4632], ["O", 0.3413, 0.3706, 0.6603], ["O", 0.8486, 0.8646, 0.1252], ["O", 0.0169, 0.8905, 0.34], ["O", 0.1183, 0.9248, 0.9794], ["Al", 0.8173, 0.8516, 0.5222], ["O", 0.1594, 0.082, 0.3892], ["O", 0.5675, 0.7456, 0.4156], ["Ta", 0.7909, 0.3851, 0.5416], ["Al", 0.6387, 0.176, 0.7108], ["Al", 0.8357, 0.0241, 0.1421], ["O", 0.1599, 0.2909, 0.2389], ["O", 0.3748, 0.288, 0.4372], ["O", 0.7981, 0.0705, 0.2835], ["Al", 0.5137, 0.8629, 0.0507], ["Al", 0.1155, 0.4191, 0.1672], ["O", 0.3579, 0.8993, 0.0303], ["Ta", 0.3122, 0.9464, 0.6519], ["O", 0.9517, 0.6667, 0.9684], ["O", 0.5575, 0.5761, 0.6029], ["Ta", 0.0146, 0.6245, 0.5437], ["O", 0.282, 0.2946, 0.8828], ["O", 0.1475, 0.302, 0.506], ["O", 0.3837, 0.7894, 0.5721], ["O", 0.4017, 0.9998, 0.49], ["O", 0.8448, 0.005, 0.5174], ["Ta", 0.552, 0.5819, 0.4274], ["O", 0.9094, 0.7441, 0.5869], ["O", 0.3347, 0.7151, 0.1593], ["O", 0.8614, 0.2744, 0.4326], ["O", 0.1111, 0.4132, 0.7457], ["O", 0.5136, 0.1854, 0.8328], ["Ta", 0.2214, 0.234, 0.3788], ["O", 0.4835, 0.557, 0.2764], ["Ta", 0.9256, 0.7535, 0.2643], ["Ta", 0.6175, 0.1841, 0.9826], ["O", 0.6786, 0.8351, 0.6066], ["O", 0.5687, 0.9492, 0.9292], ["O", 0.2432, 0.1209, 0.0804], ["O", 0.8436, 0.6431, 0.1639], ["O", 0.2167, 0.5132, 0.2397], ["O", 0.6994, 0.0361, 0.742], ["O", 0.7536, 0.5626, 0.972], ["O", 0.9767, 0.0851, 0.1214], ["O", 0.9286, 0.4831, 0.56], ["Ta", 0.491, 0.5928, 0.7492], ["O", 0.2495, 0.9281, 0.2274], ["Ta", 0.9277, 0.517, 0.0322], ["Al", 0.1907, 0.4065, 0.6159], ["Ta", 0.2076, 0.8018, 0.0645], ["O", 0.7135, 0.2466, 0.834], ["Ta", 0.0987, 0.0863, 0.0148], ["O", 0.6515, 0.3383, 0.0219], ["O", 0.1844, 0.9199, 0.5487], ["O", 0.4926, 0.9381, 0.6871], ["Ta", 0.3699, 0.2414, 0.758], ["O", 0.3746, 0.1254, 0.301], ["O", 0.2045, 0.6945, 0.9399], ["Ta", 0.3817, 0.0407, 0.1569], ["O", 0.0666, 0.2006, 0.9025], ["O", 0.0993, 0.4367, 0.009], ["O", 0.0834, 0.7524, 0.1655], ["O", 0.3251, 0.6177, 0.7243], ["O", 0.7725, 0.819, 0.8695], ["O", 0.7304, 0.232, 0.5953], ["Al", 0.2119, 0.7139, 0.787], ["O", 0.5493, 0.7311, 0.8064], ["O", 0.8866, 0.3955, 0.9207], ["Ta", 0.1708, 0.9132, 0.3763], ["O", 0.7514, 0.4367, 0.7049], ["O", 0.8094, 0.7958, 0.3733], ["O", 0.0007, 0.6499, 0.3811], ["O", 0.2642, 0.8605, 0.7797], ["O", 0.2375, 0.7395, 0.3957], ["O", 0.6237, 0.7531, 0.0579], ["O", 0.5533, 0.4711, 0.8412]]}, "structure_after_r2scan": {"lattice_angstrom": [[11.349, 0.213, -0.058], [0.213, 11.358, -0.017], [-0.058, -0.017, 11.177]], "sites_fractional": [["Al", 0.2792, 0.6642, 0.5519], ["O", 0.1781, 0.5379, 0.5274], ["O", 0.6144, 0.0075, 0.4559], ["O", 0.5107, 0.9451, 0.1819], ["Ta", 0.3259, 0.6174, 0.2873], ["Ta", 0.724, 0.4133, 0.882], ["Ta", 0.5366, 0.8756, 0.5206], ["Ta", 0.7689, 0.1282, 0.4374], ["O", 0.7256, 0.0913, 0.0501], ["O", 0.2854, 0.1012, 0.7011], ["O", 0.1393, 0.7073, 0.6481], ["Ta", 0.6402, 0.8987, 0.7909], ["O", 0.5024, 0.1824, 0.6138], ["O", 0.9803, 0.469, 0.1894], ["O", 0.6143, 0.2111, 0.3832], ["Ta", 0.7833, 0.7385, 0.0171], ["Ta", 0.4801, 0.1503, 0.4465], ["O", 0.6908, 0.4688, 0.4472], ["Al", 0.1238, 0.3436, 0.8753], ["O", 0.4712, 0.1565, 0.0716], ["O", 0.3886, 0.5781, 0.4629], ["O", 0.3339, 0.3632, 0.6573], ["O", 0.8473, 0.8684, 0.1255], ["O", 0.0178, 0.8948, 0.3408], ["O", 0.1178, 0.9263, 0.9731], ["Al", 0.8186, 0.854, 0.5263], ["O", 0.1587, 0.0795, 0.389], ["O", 0.5717, 0.7404, 0.4145], ["Ta", 0.7961, 0.3851, 0.5504], ["Al", 0.635, 0.1807, 0.7134], ["Al", 0.8337, 0.0272, 0.1435], ["O", 0.1597, 0.2879, 0.234], ["O", 0.368, 0.2805, 0.4376], ["O", 0.8036, 0.0724, 0.2886], ["Al", 0.5137, 0.8656, 0.0463], ["Al", 0.1237, 0.4195, 0.1639], ["O", 0.357, 0.8991, 0.0265], ["Ta", 0.3143, 0.9397, 0.6514], ["O", 0.9508, 0.6629, 0.9651], ["O", 0.5651, 0.5805, 0.6056], ["Ta", 0.017, 0.624, 0.5451], ["O", 0.2751, 0.2876, 0.8796], ["O", 0.1409, 0.303, 0.5017], ["O", 0.3882, 0.7849, 0.5733], ["O", 0.4015, 0.993, 0.486], ["O", 0.8406, 0.0062, 0.5262], ["Ta", 0.5558, 0.5787, 0.4288], ["O", 0.9133, 0.7461, 0.5904], ["O", 0.3348, 0.7137, 0.1572], ["O", 0.8634, 0.2681, 0.4433], ["O", 0.1058, 0.4152, 0.7409], ["O", 0.5114, 0.1928, 0.8333], ["Ta", 0.2173, 0.2297, 0.377], ["O", 0.4889, 0.5549, 0.2746], ["Ta", 0.9294, 0.7606, 0.2653], ["Ta", 0.6096, 0.1911, 0.988], ["O", 0.6822, 0.8348, 0.6088], ["O", 0.5649, 0.9539, 0.9276], ["O", 0.2333, 0.1185, 0.0755], ["O", 0.85, 0.6491, 0.1654], ["O", 0.2293, 0.5069, 0.2321], ["O", 0.6953, 0.0393, 0.7424], ["O", 0.7553, 0.565, 0.9777], ["O", 0.9692, 0.0873, 0.1116], ["O", 0.9288, 0.4873, 0.5572], ["Ta", 0.4968, 0.6029, 0.7515], ["O", 0.2494, 0.9278, 0.2238], ["Ta", 0.9292, 0.5187, 0.0367], ["Al", 0.1865, 0.405, 0.6114], ["Ta", 0.2077, 0.8045, 0.0634], ["O", 0.7086, 0.2483, 0.8406], ["Ta", 0.0912, 0.0871, 0.006], ["O", 0.6449, 0.3422, 0.0301], ["O", 0.1875, 0.9164, 0.5469], ["O", 0.4937, 0.9361, 0.6845], ["Ta", 0.3643, 0.2349, 0.7545], ["O", 0.3692, 0.1212, 0.2992], ["O", 0.2048, 0.6947, 0.94], ["Ta", 0.3766, 0.0415, 0.1513], ["O", 0.0616, 0.2018, 0.8921], ["O", 0.099, 0.4348, 0.0055], ["O", 0.0844, 0.7599, 0.1638], ["O", 0.3307, 0.6163, 0.7261], ["O", 0.7747, 0.822, 0.8702], ["O", 0.7213, 0.2387, 0.5979], ["Al", 0.2155, 0.7133, 0.7865], ["O", 0.5521, 0.7393, 0.8089], ["O", 0.883, 0.3888, 0.937], ["Ta", 0.1722, 0.9116, 0.3736], ["O", 0.7599, 0.4352, 0.7151], ["O", 0.8137, 0.8037, 0.3749], ["O", 0.0049, 0.6544, 0.3819], ["O", 0.2687, 0.8562, 0.78], ["O", 0.2415, 0.7366, 0.3934], ["O", 0.6254, 0.7562, 0.0569], ["O", 0.5588, 0.4818, 0.8455]]}, "run_times": ["r²SCAN and HSE06 on the channel's crystal in our DFT code (8 atoms): 8 s on 16 vCPUs (Intel Xeon).", "melt, quench and vibrations of the glass with PET-MAD, 6 runs (96 atoms): 1,826 to 2,094 s each on 4 vCPUs (AMD EPYC).", "r²SCAN relaxation of the glass in our DFT code, 6 runs (96 atoms): 164 to 780 s each on 16 vCPUs (AMD EPYC).", "levels of the glass in our DFT code, once with HSE06 and twice with dielectric-dependent PBE0, 6 runs (96 atoms): 174 to 640 s each on 16 vCPUs (AMD EPYC, Intel Xeon).", "melt and quench of the insulator on the channel with PET-MAD, 10 runs (276 atoms): 611 to 3,280 s each on 16 vCPUs (AMD EPYC, Intel Xeon).", "r²SCAN relaxation of the stack in our DFT code, 10 runs (372 atoms): 207 to 531 s each on 16 vCPUs (AMD EPYC, Intel Xeon)."]}